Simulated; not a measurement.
{"formula": "ZnCr2O7", "space_group": "P2_1", "property": "band gap under pressure", "method": {"name": "r²SCAN, from cells of slightly less and more volume with the shape and atoms relaxed, at 0 K", "program": "dft", "known_error": "In our tests of r²SCAN on nine mostly stiff crystals without moments, the gap's dE/d ln V was on average 1.0 eV from the measured one and its dE/dP 7 meV per GPa, though a soft crystal's error per GPa can be many times that."}, "notes": ["The remaining notes are on the crystal's structure and ground state.", "In a chromate or an alkali metal's vanadate, the gap in r²SCAN can be too wide, as four were by 15 to 23% in our tests."], "caution": "Some of these results are doubtful; see the notes after them.", "structure": {"cell": {"a": 6.043, "b": 7.591, "c": 7.346, "beta": 105.21}, "sites": [["Zn", "2a", 0.0125, 0, 0.1474], ["Cr", "2a", 0.0626, 0.4413, 0.3099], ["Cr", "2a", 0.4406, 0.4923, 0.7054], ["O", "2a", 0.031, 0.5571, 0.1162], ["O", "2a", 0.2549, 0.3974, 0.8019], ["O", "2a", 0.1211, 0.9985, 0.585], ["O", "2a", 0.0354, 0.2328, 0.2599], ["O", "2a", 0.3354, 0.4805, 0.46], ["O", "2a", 0.4687, 0.6909, 0.7633], ["O", "2a", 0.3096, 0.893, 0.2301]], "relaxed_in": "r²SCAN", "starting_structure": "a calculated one from the Materials Project"}, "values": {"gap_slope_with_pressure_meV_per_GPa": 14.3, "gap_slope_with_log_volume_eV": -0.11, "least_direct_gap_slope_with_log_volume_eV": 0.07, "hydrostatic_bulk_modulus_GPa": 7.5}, "ground_state": {"method": "r²SCAN", "program": "dft", "energy_above_hull_meV_per_atom": 52, "band_gap_eV": 2.69, "magnetic_order": "none"}, "notes_on_the_results": {"notes": ["With 2% less and more volume (steps of 0.02 in ln V), and the shape and atoms relaxed, the pressure changes by +0.17 and −0.12 GPa, which is a bulk modulus of 7.5 GPa. Each 1% of volume changes a by −0.02%, b by 0.89% and c by 0.07%, and the angles too.", "The r²SCAN gap changes by +4 meV when squeezed and by 0 meV when stretched, so dE/d ln V is −0.11 eV and dE/dP is 14.3 meV per GPa. The two sides differ, so that slope is rough.", "The least direct gap changes by 0 meV when squeezed and by +3 meV when stretched, so its dE/d ln V is 0.07 eV and its dE/dP is −10.0 meV per GPa. The two sides differ, so that slope is rough.", "In this method a strain lowers the structure's energy, so it is mechanically unstable, and these results are for it with its symmetry kept.", "A slope of under 1 eV in the volume is within the method's error, so even its sign is unsure.", "The remaining notes are on the crystal's structure and ground state.", "The crystal's relaxation moved far from the starting structure."]}, "run_times": {"this_property": ["r²SCAN relaxation in a fixed cell, 9 runs (20 atoms, 120 k-points): from 17 s (3 steps) to 67 s (8 steps) on 16 vCPUs, summing to 6.6 min.", "r²SCAN single point with band energies, 3 runs (20 atoms): from 10 s (36 k-points, bands at 52 k-points) to 17 s (36 k-points, bands at 59 k-points) on 16 vCPUs (Intel Xeon), summing to 37 s.", "Together these used 1.9 vCPU-hours."]}}